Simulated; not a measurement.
{"series": "Cl on the dangling bonds in a stack of SiO₂ on strained Si₀.₇₅Ge₀.₂₅(001)", "what_changes": "the site", "about": "These values are gathered from the members' own records, and the series may have further members that aren't given here. A pair of members is compared in the methods that have both. The methods disagree on it if two put it in opposite orders, each by more than any stated margin, and it's otherwise too close to tell if one is within that margin. Signs are counted likewise. A percentage is null where the mean size is within the margin. Agreement between methods doesn't show that they're right.", "quantities": [{"quantity": "the binding energy against the free atoms or radicals, in eV, with the Fermi level at mid-gap in Si₀.₇₅Ge₀.₂₅", "methods_and_checks": ["Plane-wave PAW DFT, with waves that fade out about a cutoff of 510 eV and end at 561, the one k-point (¼, ¼, ¼) and 0.01 eV of Gaussian smearing. The meta-GGA r²SCAN and the screened hybrid HSE06 each relaxed all the atoms, at a fixed lattice. The learned potential PET-MAD proposed the forms. Each defect is in its lowest held charge, and a group such as OH is whole unless a note says otherwise. A layer's band edges are calculated apart, in the same functional on a k-mesh, and lined up by the potential at its inner atoms. They are the bulk material's, and lack a thin layer's confinement, though a monolayer's are those of the lone sheet. A crystal's have r²SCAN's shift from spin–orbit coupling, which nothing else has, and a glass's lie in the tails of its bands. Against 10 measured activation energies of H₂'s reaction with dangling bonds and of the H's loss, with zero-point terms, HSE06 was 0.35 eV off on average (16% of their size). That missed our marks, but beat predicting no change between like cases. The others' mean misses were: HISS 0.36 eV (17%), r²SCAN 0.39 eV (18%). At the Si and Ge of a channel, its barriers counted from H₂ in the gas were on average 0.33 eV too low (21%), and its energies to free an H atom 0.48 eV too high (18%). Some of the measured barriers count from H₂ dissolved in the oxide, which could move that first error by 0.1 eV (6%) either way. Those are all in Si, SiGe, SiC or SiO₂, and no other material's, passivant's or step's energy was checked. r²SCAN's anharmonic X–H stretches were on average 2.6% from 12 measured ones, some of them on free surfaces. That failed our check, as it did no better between like cases than predicting no change. Against 10 measured levels of dangling bonds at Si and SiC under SiO₂, HSE06 was 0.58 eV off on average (28% of the gap). That failed our check, as it did no better between like cases than predicting no change. On Si its +1/0 levels were on average 0.31 eV too low (28%), and its 0/−1 levels 0.13 eV too high (12%). On SiC those of a C adatom over a second-layer C, which may not be the measured centre, were 2.01 eV too high (62%). Against 46 measured levels of main-group defects in bulk crystals, placed in the middle of such stacks' channels, HSE06 gave a value for 43, and was 0.13 eV off on average (7% of the gap). That missed our marks, but beat predicting no change between like cases. Against 24 measured levels of transition metals placed likewise, HSE06 was 0.18 eV off on average (13% of the gap). That passed our check. Against 9 measured levels in insulators, which are less surely assigned, HSE06 gave a value for 7, and was 0.54 eV off on average (8% of the insulator's calculated gap), mostly too low. That missed our marks, but beat predicting no change between like cases. Against 36 measured valence offsets at insulators, HSE06 was 0.73 eV off on average (36% of their size), mostly too low. That missed our marks, but beat predicting no change between like cases. HSE06's isotropic hyperfine couplings were a median of 22% from 9 measured ones. That missed our marks, but beat predicting no change between like cases. On SiO₂ on strained Si₀.₇₅Ge₀.₂₅(001): The disorder of so small a cell leaves a built-in field of about 0.5 V/nm in the film, in HSE06, which shifts its levels with depth. The alloy's order has two planes of pure Si and two of half Ge in turn, which a trend with depth will follow. The three planes beside interface 2 have no Ge."], "members": [{"member": "a dangling bond on Si, backed by three O, at H113, 3.6 Å into the amorphous SiO₂ from interface 2, strained Si₀.₇₅Ge₀.₂₅(001) under SiO₂", "note": "The stack was built round an H atom at this site, so a larger passivant may have less room than one that was there as the insulator grew. Bare: In r²SCAN the search found a lower electronic state for charge −1, whose energy is given without a relaxation of its own. Bare: In charge 0 the atoms ended in different forms in HSE06 and r²SCAN, so part of their difference is one of structure.", "HSE06": 4.92, "HISS": 4.95, "r²SCAN": 5.01}, {"member": "a dangling bond on Si, backed by three Si, at H110, 0.8 Å into the Si₀.₇₅Ge₀.₂₅ from interface 2, strained Si₀.₇₅Ge₀.₂₅(001) under SiO₂", "note": "The stack was built round an H atom at this site, so a larger passivant may have less room than one that was there as the insulator grew.", "HSE06": 3.29, "HISS": 3.35, "r²SCAN": 3.44}, {"member": "a dangling bond on Si, backed by two Si and one Ge (a centre of the Pb family), at H106, 0.9 Å into the Si₀.₇₅Ge₀.₂₅ from interface 1, strained Si₀.₇₅Ge₀.₂₅(001) under SiO₂", "note": "The stack was built round an H atom at this site, so a larger passivant may have less room than one that was there as the insulator grew.", "HSE06": 3.81, "HISS": 3.87, "r²SCAN": 3.97}, {"member": "a dangling bond on Si, backed by two Si and one Ge (a model of the Pb1 centre), at H109, 1.0 Å into the Si₀.₇₅Ge₀.₂₅ from interface 1, strained Si₀.₇₅Ge₀.₂₅(001) under SiO₂", "note": "The stack was built round an H atom at this site, so a larger passivant may have less room than one that was there as the insulator grew.", "HSE06": 3.05, "HISS": 3.09, "r²SCAN": 3.2}, {"member": "a dangling bond on Si, backed by two Si and one O, at H111, 0.8 Å into the Si₀.₇₅Ge₀.₂₅ from interface 2, strained Si₀.₇₅Ge₀.₂₅(001) under SiO₂", "note": "The stack was built round an H atom at this site, so a larger passivant may have less room than one that was there as the insulator grew.", "HSE06": 2.68, "HISS": 2.7, "r²SCAN": 2.88}], "agreement": {"margin": 0.05, "all methods": {"on_each_member's_sign": {"agree": 5, "disagree": 0}, "on_each_pair's_order": {"agree": 10, "disagree": 0}}, "HISS against HSE06": {"on_each_member's_sign": {"agree": 5, "disagree": 0}, "on_each_pair's_order": {"agree": 10, "disagree": 0}, "mean_difference": 0.042, "mean_absolute_difference_as_percent_of_the_mean_size": 1.2, "mean_absolute_difference_in_changes_between_members_as_percent_of_their_mean_size": 2.1}, "r²SCAN against HSE06": {"on_each_member's_sign": {"agree": 5, "disagree": 0}, "on_each_pair's_order": {"agree": 10, "disagree": 0}, "mean_difference": 0.15, "mean_absolute_difference_as_percent_of_the_mean_size": 4.2, "mean_absolute_difference_in_changes_between_members_as_percent_of_their_mean_size": 4.4}}}, {"quantity": "the energy that passivation takes up, in eV, with atoms exchanged with their elements and the Fermi level at mid-gap in Si₀.₇₅Ge₀.₂₅", "methods_and_checks": ["Plane-wave PAW DFT, with waves that fade out about a cutoff of 510 eV and end at 561, the one k-point (¼, ¼, ¼) and 0.01 eV of Gaussian smearing. The meta-GGA r²SCAN and the screened hybrid HSE06 each relaxed all the atoms, at a fixed lattice. The learned potential PET-MAD proposed the forms. Each defect is in its lowest held charge, and a group such as OH is whole unless a note says otherwise. A layer's band edges are calculated apart, in the same functional on a k-mesh, and lined up by the potential at its inner atoms. They are the bulk material's, and lack a thin layer's confinement, though a monolayer's are those of the lone sheet. A crystal's have r²SCAN's shift from spin–orbit coupling, which nothing else has, and a glass's lie in the tails of its bands. Against 10 measured activation energies of H₂'s reaction with dangling bonds and of the H's loss, with zero-point terms, HSE06 was 0.35 eV off on average (16% of their size). That missed our marks, but beat predicting no change between like cases. The others' mean misses were: HISS 0.36 eV (17%), r²SCAN 0.39 eV (18%). At the Si and Ge of a channel, its barriers counted from H₂ in the gas were on average 0.33 eV too low (21%), and its energies to free an H atom 0.48 eV too high (18%). Some of the measured barriers count from H₂ dissolved in the oxide, which could move that first error by 0.1 eV (6%) either way. Those are all in Si, SiGe, SiC or SiO₂, and no other material's, passivant's or step's energy was checked. r²SCAN's anharmonic X–H stretches were on average 2.6% from 12 measured ones, some of them on free surfaces. That failed our check, as it did no better between like cases than predicting no change. Against 10 measured levels of dangling bonds at Si and SiC under SiO₂, HSE06 was 0.58 eV off on average (28% of the gap). That failed our check, as it did no better between like cases than predicting no change. On Si its +1/0 levels were on average 0.31 eV too low (28%), and its 0/−1 levels 0.13 eV too high (12%). On SiC those of a C adatom over a second-layer C, which may not be the measured centre, were 2.01 eV too high (62%). Against 46 measured levels of main-group defects in bulk crystals, placed in the middle of such stacks' channels, HSE06 gave a value for 43, and was 0.13 eV off on average (7% of the gap). That missed our marks, but beat predicting no change between like cases. Against 24 measured levels of transition metals placed likewise, HSE06 was 0.18 eV off on average (13% of the gap). That passed our check. Against 9 measured levels in insulators, which are less surely assigned, HSE06 gave a value for 7, and was 0.54 eV off on average (8% of the insulator's calculated gap), mostly too low. That missed our marks, but beat predicting no change between like cases. Against 36 measured valence offsets at insulators, HSE06 was 0.73 eV off on average (36% of their size), mostly too low. That missed our marks, but beat predicting no change between like cases. HSE06's isotropic hyperfine couplings were a median of 22% from 9 measured ones. That missed our marks, but beat predicting no change between like cases. On SiO₂ on strained Si₀.₇₅Ge₀.₂₅(001): The disorder of so small a cell leaves a built-in field of about 0.5 V/nm in the film, in HSE06, which shifts its levels with depth. The alloy's order has two planes of pure Si and two of half Ge in turn, which a trend with depth will follow. The three planes beside interface 2 have no Ge."], "members": [{"member": "a dangling bond on Si, backed by three O, at H113, 3.6 Å into the amorphous SiO₂ from interface 2, strained Si₀.₇₅Ge₀.₂₅(001) under SiO₂", "note": "The stack was built round an H atom at this site, so a larger passivant may have less room than one that was there as the insulator grew. Bare: In r²SCAN the search found a lower electronic state for charge −1, whose energy is given without a relaxation of its own. Bare: In charge 0 the atoms ended in different forms in HSE06 and r²SCAN, so part of their difference is one of structure.", "HSE06": -3.61, "HISS": -3.74, "r²SCAN": -3.71}, {"member": "a dangling bond on Si, backed by three Si, at H110, 0.8 Å into the Si₀.₇₅Ge₀.₂₅ from interface 2, strained Si₀.₇₅Ge₀.₂₅(001) under SiO₂", "note": "The stack was built round an H atom at this site, so a larger passivant may have less room than one that was there as the insulator grew.", "HSE06": -1.98, "HISS": -2.14, "r²SCAN": -2.15}, {"member": "a dangling bond on Si, backed by two Si and one Ge (a centre of the Pb family), at H106, 0.9 Å into the Si₀.₇₅Ge₀.₂₅ from interface 1, strained Si₀.₇₅Ge₀.₂₅(001) under SiO₂", "note": "The stack was built round an H atom at this site, so a larger passivant may have less room than one that was there as the insulator grew.", "HSE06": -2.51, "HISS": -2.66, "r²SCAN": -2.67}, {"member": "a dangling bond on Si, backed by two Si and one Ge (a model of the Pb1 centre), at H109, 1.0 Å into the Si₀.₇₅Ge₀.₂₅ from interface 1, strained Si₀.₇₅Ge₀.₂₅(001) under SiO₂", "note": "The stack was built round an H atom at this site, so a larger passivant may have less room than one that was there as the insulator grew.", "HSE06": -1.75, "HISS": -1.89, "r²SCAN": -1.9}, {"member": "a dangling bond on Si, backed by two Si and one O, at H111, 0.8 Å into the Si₀.₇₅Ge₀.₂₅ from interface 2, strained Si₀.₇₅Ge₀.₂₅(001) under SiO₂", "note": "The stack was built round an H atom at this site, so a larger passivant may have less room than one that was there as the insulator grew.", "HSE06": -1.38, "HISS": -1.5, "r²SCAN": -1.58}], "agreement": {"margin": 0.05, "all methods": {"on_each_member's_sign": {"agree": 5, "disagree": 0}, "on_each_pair's_order": {"agree": 10, "disagree": 0}}, "HISS against HSE06": {"on_each_member's_sign": {"agree": 5, "disagree": 0}, "on_each_pair's_order": {"agree": 10, "disagree": 0}, "mean_difference": -0.14, "mean_absolute_difference_as_percent_of_the_mean_size": 6.2, "mean_absolute_difference_in_changes_between_members_as_percent_of_their_mean_size": 1.9}, "r²SCAN against HSE06": {"on_each_member's_sign": {"agree": 5, "disagree": 0}, "on_each_pair's_order": {"agree": 10, "disagree": 0}, "mean_difference": -0.156, "mean_absolute_difference_as_percent_of_the_mean_size": 6.9, "mean_absolute_difference_in_changes_between_members_as_percent_of_their_mean_size": 4.2}}}]}